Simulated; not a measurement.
{"formula": "K2Pu2SnS6", "space_group": "C2/m", "property": "relaxed structure and formation energy", "method": {"name": "r²SCAN+rVV10", "program": "dft", "known_error": "On compounds of Pa to Cm in our tests, with or without rVV10, it missed over 50 measured formation enthalpies by 0.07 to 0.08 eV per atom and 147 volumes by 2.2% on average."}, "notes": ["A learned potential took the relaxation's first steps, and DFT finished it. No distortion of lower symmetry was looked for, except any that an order of spins or orbitals brings, so the crystal may be unstable against one.", "The values with spin–orbit coupling rest on a further run, with no atom moved and the spins started along c. All the others leave it out. With Pa to Cm we haven't tested the coupling's effect on the formation energy against measurement, and it can differ much between functionals and between programs.", "The hull is built from a list of measured and predicted phases of these elements, in the same method. Most of those were relaxed by a learned potential and then loosely by DFT, which in a few left the potential's cell as it was.", "In our tests the cohesive energies of Th to Cm missed by up to 1 eV per atom.", "The density takes Pu's mass number as 244.", "A label such as S1 counts that element's sites, in the structure's order.", "Our list of phases has no other structure of this formula, so none was compared.", "A partly filled 5f shell has several states in r²SCAN, and a calculation can end in one that is up to 0.1 eV per atom above the lowest, with another gap and another ranking of the magnetic orders.", "The moments on plutonium are the spins alone, without the orbital moment, which opposes the spin and is usually as large or larger. The real moments on plutonium, and their order, may be quite different, or they may vanish. With five 5f electrons plutonium's real moment is about 1 μB at most, and with six it is zero, so a larger spin here doesn't mean a larger real moment.", "Plutonium has no stable isotope, so this crystal is radioactive.", "With spin–orbit coupling a gap in r²SCAN+rVV10 is usually too narrow, so it needn't be nearer the real one than the gap without.", "r²SCAN+rVV10 can choose the wrong magnetic order, or give one to a crystal that really has none."], "caution": "Some of these results are doubtful; see the notes after them.", "values": {"formation_energy_eV_per_atom": -1.531, "energy_above_hull_meV_per_atom": 58, "cohesive_energy_eV_per_atom": 4.37, "band_gap_eV": 0.12, "gap_is_direct": false, "least_direct_gap_eV": 0.25, "density_g_per_cm3": 4.74, "volume_Å3_per_atom": 27.97, "magnetic_order": "ferromagnetic", "kind_of_order_is_decided_in_this_method": false, "net_moment_μB_per_formula_unit": 10.0, "formation_energy_with_spin_orbit_eV_per_atom": -1.517, "band_gap_with_spin_orbit_eV": 0.0, "dimensions_of_bonding": 3, "is_polar": false, "nearest_neighbours_Å": {"Sn–S": 2.57, "Pu–S": 2.78, "K–S": 3.18}, "neighbours": {"K": "6 S (2 at 3.18, 2 at 3.19 and 2 at 3.26 Å) [KS₆ octahedron, angles 72 to 104°]", "Pu": "6 S (2 at 2.78 and 4 at 2.81 Å) [PuS₆ octahedron, angles 80 to 97°]", "Sn": "6 S (2 at 2.57 and 4 at 2.63 Å) [SnS₆ octahedron]", "S1": "1 Sn at 2.57 Å, 2 Pu at 2.81 Å and 2 K at 3.18 Å", "S2": "1 Sn at 2.63 Å, 2 Pu at 2.78 and 2.81 Å and 2 K at 3.19 and 3.26 Å"}, "shortest_distances_of_other_pairs_Å": {"Pu–Sn": 3.97, "Pu–Pu": 3.97, "K–K": 3.99}, "lowest_mixture_of_other_formulas": [{"formula": "K2Sn2S5", "space_group": "C2/c", "share_of_atoms": 0.409, "formation_energy_eV_per_atom": -0.933, "structure_is_from": "the Materials Project"}, {"formula": "KPuS2", "space_group": "R-3m", "share_of_atoms": 0.364, "formation_energy_eV_per_atom": -1.972, "structure_is_by_analogy": true}, {"formula": "Pu2S3", "space_group": "Pnma", "share_of_atoms": 0.227, "formation_energy_eV_per_atom": -2.157, "structure_is_by_analogy": true}], "energy_above_that_mixture_meV_per_atom": 58}, "structure": {"cell": {"a": 7.013, "b": 11.909, "c": 7.728, "beta": 107.59}, "sites": [["K", "4g", 0, 0.1705, 0], ["Pu", "4h", 0, 0.3333, 0.5], ["Sn", "2c", 0, 0, 0.5], ["S", "4i", 0.2396, 0, 0.3051], ["S", "8j", 0.2246, 0.1581, 0.6982]], "relaxed_in": "r²SCAN+rVV10", "before_relaxation": {"source": "a calculated one from the Alexandria database", "space_group": "C2/m", "cell": {"a": 7.036, "b": 12.295, "c": 7.716, "beta": 106.62}, "sites": [["K", "4g", 0, 0.1606, 0], ["Pu", "4h", 0, 0.3345, 0.5], ["Sn", "2c", 0, 0, 0.5], ["S", "4i", 0.2902, 0, 0.3055], ["S", "8j", 0.2345, 0.1778, 0.6924]]}}, "notes_on_the_results": {"notes": ["Through its 6 S, Pu shares edges with 3 Pu and 3 Sn. Through its 6 S, Sn shares edges with 6 Pu. That count leaves out K.", "The formation energy is relative to bcc K, distorted δ-Pu (not its usual form, antiferromagnetic in r²SCAN+rVV10, unlike the real metal), grey Sn and orthorhombic S₈.", "The magnetic order is undecided, since the lowest states are too close to rank with confidence.", "The band gap is indirect, from Γ to a point near k = (0.33, 1, −0.23). Both edges of the gap belong to the majority spin. The least direct gap within one spin lies at a point near k = (0.33, 1, −0.22). r²SCAN puts the filled 5f levels of plutonium too high and the empty ones too low, so the real gap may be much wider than r²SCAN's. Here k is in the reciprocal axes of the conventional cell.", "With spin–orbit coupling any gap is at most 0.01 eV."]}, "run_times": {"relaxation_and_ground_state": ["The learned potential PET-OMat, first guess at the structure, which DFT may not use (11 atoms): 7 s on 4 vCPUs (Intel Xeon).", "r²SCAN+rVV10 single point, 5 runs (11 atoms, spin-polarised): from 1.8 min (36 k-points, light settings) to 2.8 min (30 k-points) on 4 vCPUs (Intel Xeon), summing to 11 min.", "r²SCAN+rVV10 single point, 32 runs (spin-polarised): from 12 s (11 atoms, 5×5×5 k-mesh, light settings) to 8.4 min (22 atoms, 80 k-points) on 16 vCPUs, summing to 50 min.", "r²SCAN+rVV10 relaxation, 2 runs (spin-polarised): 3.2 min (11 atoms, 80 k-points, 6 steps) and 12 min (22 atoms, 32 k-points, 8 steps) on 16 vCPUs (Intel Xeon).", "r²SCAN+rVV10 relaxation (44 atoms, 16 k-points, spin-polarised, 17 steps): 2.5 h on 32 vCPUs (Intel Xeon).", "r²SCAN+rVV10 relaxation, with its SCF unconverged (44 atoms, 16 k-points, spin-polarised): 8.9 min on 16 vCPUs (Intel Xeon).", "r²SCAN+rVV10 single point with band energies, 4 runs (11 atoms, spin-polarised): from 48 s (45 k-points, bands at 14 k-points) to 1.7 min (160 k-points, bands at 32 k-points) on 16 vCPUs (Intel Xeon), summing to 4.6 min.", "r²SCAN+rVV10+SOC single point with band energies (11 atoms, 45 k-points, bands at 14 k-points): 3.4 min on 16 vCPUs (Intel Xeon).", "Together these used 103 vCPU-hours."]}}